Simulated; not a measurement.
{"formula": "HoMo6Se8", "space_group": "R-3", "property": "electric field gradients and quadrupole couplings", "method": {"name": "r²SCAN", "program": "our DFT code", "known_error": "In our tests on 74 crystals, 83 quadrupole couplings of various elements lay typically 10% from the measured ones, and within 25% four times in five, though small ones can be far off."}, "notes": ["The gradients are for atoms at rest. Vzz is the tensor's principal value of largest size. A coupling is the size of eQVzz/h, for the isotope's tabulated quadrupole moment Q (Stone, IAEA, INDC(NDS)-0833, 2021). A site's number counts its element's sites in the structure's order.", "In our tests on five metals of lanthanides with 4f in the core, each relaxed in both codes, our DFT code's and VASP's gradients at atoms other than the lanthanide and Pt differed by up to a quarter, and small ones and their asymmetries by more.", "Any hyperfine field from the 4f moments of Ho is left out.", "The remaining notes are on the crystal's structure and ground state.", "Ho is calculated as trivalent, with its 4f electrons held in the core, so their moment and levels are left out. Its PAW file is pslibrary's, regenerated with an added f projector that was set by agreement with VASP."], "caution": "Some of these results are doubtful; see the notes after them.", "structure": {"cell": {"a": 9.5, "c": 11.795}, "sites": [["Ho", "3a", 0, 0, 0], ["Mo", "18f", 0.0177, 0.1697, 0.4061], ["Se", "6c", 0, 0, 0.2363], ["Se", "18f", 0.0061, 0.6265, 0.7485]], "relaxed_in": "r²SCAN", "starting_structure": "a calculated one from the Materials Project"}, "values": {"sites": {"Ho": {"Vzz_1e21_V_per_m2": null}, "Mo": {"Vzz_1e21_V_per_m2": 3.23, "asymmetry": 0.97, "Vzz_axis": "towards a neighbouring Se", "isotope": "95Mo", "quadrupole_coupling_size_MHz": 1.72, "highest_NQR_line_MHz": 0.457}, "Se1": {"Vzz_1e21_V_per_m2": 4.02, "asymmetry": 0.0}, "Se2": {"Vzz_1e21_V_per_m2": -9.4, "asymmetry": 0.25}}}, "ground_state": {"method": "r²SCAN", "program": "our DFT code", "energy_above_hull_meV_per_atom": 18, "magnetic_order_without_4f_moments": "none"}, "notes_on_the_results": {"notes": ["In 10²¹ V/m², Vzz comes out as −17.8 (asymmetry 0.00) at Ho. That isn't given as a value, since the 4f electrons are frozen as a round shell, which leaves out their own gradient.", "By Löwdin's projections, Mo's d orbitals hold 5.24 electrons, and dxy + dx²−y² − (dxz + dyz)/2 − dz² is +0.02, with z along the axis of Vzz. These counts move charge from anions to cations, so they compare only between sites with like neighbours, and to about 0.03 electron. A positive imbalance makes Vzz more positive, but uneven p orbitals, which aren't counted, often outweigh it.", "At Se1 and Se2, a coarser mesh of k-points may change the gradient by up to a quarter, or by 0.04 × 10²¹ V/m² where it is small.", "Where the asymmetry is near 1, Vzz's sign and axis say little.", "The remaining notes are on the crystal's structure and ground state.", "The ground state's Fermi level lies about 0.2 eV below a gap of about 1.0 eV, with 1 hole between them for every 15 atoms."]}, "run_times": {"this_property": ["Our DFT code, r²SCAN single point with electric field gradients, 2 runs (15 atoms): 9 s (320 k-points) and 26 s (686 k-points) on 16 vCPUs (AMD EPYC).", "Our DFT code, r²SCAN single point (15 atoms, 320 k-points): 23 s on 16 vCPUs (AMD EPYC).", "Together these used 15 vCPU-minutes."]}}